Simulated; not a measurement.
{"property": "how strain changes a hop's barrier", "host": "quartz-type GeO2", "formula": "GeO2", "defect": "an interstitial Ni", "symbol": "Ni_i", "method": "Plane-wave PAW DFT, in a supercell of 126 sites with one k-point away from Γ, Gaussian smearing of 0.01 eV and no symmetry, at 0 K and without vibrations, dispersion or spin–orbit coupling. The starts are the lowest form and the highest saddle of the lowest path for long-range travel that a search with elastic bands had found in r²SCAN, without strain and with an older build. r²SCAN relaxed the atoms to 0.005 eV/Å without strain, and to 0.01 at each strain of the series. The saddle, to twice those forces, came from a minimum-mode search that tested its curvature and order once but not its ends, and was mostly followed by relaxations across that mode and our own Newton steps along it. HSE06 and PBEsol each moved the atoms again, without strain. Each method has its own lattice and elastic constants, and its cutoff's middle is 570 eV in r²SCAN, 510 eV in HSE06 and 510 eV in PBEsol. Each relaxed cell was searched for lower electronic states, with an open shell's net spin held. A strained one starts from the unstrained structure and magnetic order, so another form may come lower under strain. Dipoles come from the stress less the perfect supercell's, averaged over the defect's own symmetry. Charged formation energies have Kumagai and Oba's correction, with r²SCAN's static permittivity and its slope in the strain. Their dipoles take the band edge's own slope, in place of the program's estimated offset. A barrier is a plain difference of energies.", "known_error": "This kind missed its check against measurements. The main methods missed five measured migration volumes, all small, by 93% of their mean size on average. Only one was in a host with a gap, germanium, where r²SCAN has the right sign but over twice the size. No saddle's anisotropy was checked. A migration volume can depend on the supercell's size, mostly in oxides and Ge. In r²SCAN a larger supercell changed 13 of 77 migration volumes by over 10% and 0.5 Å³, with a median of 19% among those. Ten of them were among the 32 in oxides, and two among the five in Ge.", "definitions": "Strain and stress are positive in tension. The conventional cell's a lies along x and its b in the plane of x and y, and tensors are listed as xx, yy, zz, yz, xz and xy. The elastic dipole is minus the formation energy's slope in the strain, with the atoms' chemical potentials fixed. The relaxation volume is that energy's slope in the pressure, where 1 Å³ is 6.24 meV/GPa. It's the crystal's change of volume at a fixed number of sites. An atom's listed neighbours are only its nearest, and may leave out bonds that are over about a tenth longer. A charged defect's values depend on where its electrons go, and have the Fermi level tied to the valence band's top unless they name the conduction band. Where a strain splits either edge, dipoles and slopes take its mean. The barrier is the saddle's energy over the lowest form's, which needn't lie beside it, and leaves out the defect's formation. The migration dipole is the saddle's less the mean over the lowest form's orientations, and a positive migration volume means that pressure raises the barrier. Under biaxial strain the crystal is a film on the named plane with a free face, and under uniaxial stress a bar along the named direction with free sides, both by linear elasticity. Slopes are for the printed orientation under each equivalent plane or direction. The series takes at each sign the one that lowers the energy most, as if the defect could turn, and does so for the form and the saddle separately, so it gives the easiest copy of this hop, which needn't be enough for long-range travel. The barrier's slopes hold only while a strain splits the lowest form's orientations by less than kT.", "notes": ["Another saddle on the path lay within 0.15 eV of this one, and could become the highest under strain.", "Another form lay within 0.15 eV of the lowest, and could fall below it under strain.", "Another path's top lay within 0.15 eV of this saddle, and could come lower under strain.", "This charge needn't be the stable one at a given Fermi level.", "Without strain, one such path runs only along one line, or any equivalent one, and the search found none as low that spreads further.", "All the methods share a supercell and k-point that needn't have the host's symmetry. Where an unpaired electron has nearly equal orbitals to choose from, that can pick one or turn the dipole."], "host_crystal": {"space_group": "P3_121", "a_b_c_Å": {"r²SCAN": [4.987, 4.987, 5.675], "HSE06": [5.066, 5.066, 5.698], "PBEsol": [4.989, 4.989, 5.691]}, "volume_per_atom_Å3": {"r²SCAN": 13.58, "HSE06": 14.07, "PBEsol": 13.63}, "bulk_modulus_GPa": {"r²SCAN": 40, "HSE06": 37, "PBEsol": 36}, "elastic_constants_in_r²SCAN_GPa": {"C11": 62, "C12": 24, "C13": 25, "C33": 111, "C44": 34, "C66": 19}, "band_gap_eV": {"r²SCAN": 4.22, "HSE06": 5.51, "PBEsol": 3.38}, "gap_under_pressure_meV_per_GPa": {"r²SCAN": 41.7, "HSE06": 56.0, "PBEsol": 31.1}}, "lowest_form": {"charge": 2, "net_spin_μB": 2, "structure_in_r²SCAN": {"point_group_within_0.04_Å": "2", "in_words": "One Ni lies between the sites, with 6 O at 2.07 to 2.18 Å. The host's other largest moves are O by 0.52 Å, O by 0.50 Å, O by 0.36 Å and O by 0.35 Å. The largest moments, in μB, are 1.69 on Ni.", "nearest_atoms_Å": ["Ni 0.00 0.00 0.00", "O -1.02 1.75 0.43", "O 2.02 -0.01 -0.44", "O -0.22 -1.67 -1.28", "O -1.33 -1.02 1.28", "O -0.84 0.70 -1.88", "O 1.04 -0.39 1.88"]}, "Bader_charges_and_volumes_in_r²SCAN": "Ni +1.33 e and 9.7 Å³; the perfect host's Ge +2.56 e and 7.6 Å³; the perfect host's O -1.28 e and 16.6 Å³", "elastic_dipole_eV": {"r²SCAN": [2.0, 0.1, 1.8, 0.6, -1.1, -1.7], "HSE06": [1.0, -1.2, 0.5, 0.4, -0.8, -1.8], "PBEsol": [1.6, 0.1, 1.6, 0.7, -1.2, -1.3]}, "relaxation_volume_Å3": {"r²SCAN": 4.8, "HSE06": 0.1, "PBEsol": 4.5}, "relaxation_volume_with_the_Fermi_level_at_the_conduction_band_Å3": {"r²SCAN": 18.2, "HSE06": 18.0, "PBEsol": 14.4}}, "saddle": {"charge": 2, "net_spin_μB": 2, "structure_in_r²SCAN": {"point_group_within_0.04_Å": "2", "in_words": "One Ni lies between the sites, with 2 O at 1.94 Å and 2 O at 2.10 to 2.12 Å. The host's other largest moves are O by 0.36 Å, Ge by 0.36 Å, Ge by 0.36 Å and O by 0.35 Å. The largest moments, in μB, are 1.72 on Ni.", "nearest_atoms_Å": ["Ni 0.00 0.00 0.00", "O 0.48 -1.83 0.39", "O 0.49 1.84 -0.37", "O -1.49 0.55 -1.38", "O -1.49 -0.55 1.41", "O 1.24 -1.11 -2.04", "O 1.24 1.11 2.06", "Ge -1.14 2.28 -1.01", "Ge -1.13 -2.27 1.06"]}, "Bader_charges_and_volumes_in_r²SCAN": "Ni +1.34 e and 11.0 Å³", "elastic_dipole_eV": {"r²SCAN": [-0.8, 3.8, 0.8, -1.3, 0.0, 0.0], "HSE06": [-0.6, 3.2, -0.2, -0.9, 0.0, 0.0], "PBEsol": [-0.6, 3.3, 1.1, -1.2, 0.0, 0.0]}, "relaxation_volume_Å3": {"r²SCAN": 5.7, "HSE06": 4.3, "PBEsol": 5.9}, "relaxation_volume_with_the_Fermi_level_at_the_conduction_band_Å3": {"r²SCAN": 19.0, "HSE06": 22.2, "PBEsol": 15.9}}, "hop": {"largest_moves_between_its_ends": "Ni by (0.0, -0.3, -1.1) Å", "barrier_eV": {"r²SCAN": 0.14, "HSE06": 0.07, "PBEsol": 0.18}, "migration_dipole_eV": {"r²SCAN": [-1.8, 2.8, -1.1, -1.3, 0.0, 0.0], "HSE06": [-0.5, 3.2, -0.6, -0.9, 0.0, 0.0], "PBEsol": [-1.4, 2.4, -0.5, -1.2, 0.0, 0.0]}, "migration_volume_Å3": {"r²SCAN": 0.8, "HSE06": 4.2, "PBEsol": 1.4}, "slopes_of_the_barrier": {"meV_per_%_of_biaxial_strain": {"(0 0 1)": {"r²SCAN": -14, "HSE06": -30, "PBEsol": -12}}, "meV_per_%_of_strain_under_uniaxial_stress": {"[1 0 0]": {"r²SCAN": 26, "HSE06": 13, "PBEsol": 22}, "[1 1 0], [0 1 0]": {"r²SCAN": -20, "HSE06": -23, "PBEsol": -17}}}, "classical_rates_with_an_assumed_prefactor_of_1e13_per_s": {"at_400_°C": "A method's barrier is under 3 kT, so such a rate doesn't apply."}}, "agreement_of_the_methods": "Each of the defect's volumes and slopes has 3 methods. Of the 8 that aren't close to zero, they agree on every sign, and their range is a median 38% of the largest size.", "series_in_r²SCAN": {"hydrostatic_pressure": {"volume_change_%": [-1.5, 0.0, 1.5], "pressure_GPa": [0.62, 0.0, -0.58], "lowest_form": {"mean_distance_from_Ni_to_its_6_nearest_O_Å": [2.117, 2.12, 2.123]}, "saddle": {"mean_distance_from_Ni_to_its_4_nearest_O_Å": [2.023, 2.026, 2.028]}, "barrier_eV": [0.142, 0.141, 0.136]}, "biaxial_strain_on_(0 0 1)": {"strain_%": [-2.0, -1.0, 0.0, 1.0, 2.0], "stress_GPa": [-1.6, -0.77, 0.0, 0.72, 1.4], "volume_change_per_unit_strain": 1.54, "lowest_form": {"mean_distance_from_Ni_to_its_6_nearest_O_Å": [2.117, 2.118, 2.12, 2.122, 2.125]}, "saddle": {"mean_distance_from_Ni_to_its_4_nearest_O_Å": [2.014, 2.02, 2.026, 2.031, 2.047]}, "barrier_eV": [0.154, 0.151, 0.141, 0.123, 0.096]}, "uniaxial_stress_along_[1 0 0]_unless_another_is_named": {"strain_%": [-1.0, 0.0, 1.0], "stress_GPa": [-0.51, 0.0, 0.51], "volume_change_per_unit_strain": 0.52, "lowest_form": {"direction": ["[1 1 0]", null, "[1 0 0]"], "mean_distance_from_Ni_to_its_6_nearest_O_Å": [2.12, 2.12, 2.121]}, "saddle": {"direction": ["[1 0 0]", null, "[1 1 0]"], "mean_distance_from_Ni_to_its_4_nearest_O_Å": [2.029, 2.026, 2.031]}, "barrier_eV": [0.139, 0.141, 0.132]}}, "run_times": ["r²SCAN relaxation and search for lower states of the perfect supercell, in the DFT code (126 atoms): 163 s on 8 vCPUs (AMD EPYC).", "r²SCAN relaxation and search for lower states, in the DFT code (127 atoms): 314 s on 8 vCPUs (AMD EPYC 9755).", "r²SCAN relaxations and searches for lower states under strain of the perfect supercell, in the DFT code, 4 runs (126 atoms): 293 to 510 s each on 8 vCPUs (AMD EPYC).", "r²SCAN relaxations and searches for lower states under strain, in the DFT code (127 atoms): 2,358 s on 8 vCPUs (AMD EPYC 9755).", "r²SCAN saddle search and search for lower states, in the DFT code (127 atoms): 2,687 s on 8 vCPUs (AMD EPYC 9755).", "r²SCAN saddle searches and searches for lower states under strain, in the DFT code (127 atoms): 2,985 s on 8 vCPUs (AMD EPYC 9755).", "HSE06 relaxation and search for lower states of the perfect supercell, in the DFT code (126 atoms): 28 s on one H200.", "HSE06 relaxation and search for lower states, in the DFT code (127 atoms): 29 s on one H100.", "HSE06 saddle search and search for lower states, in the DFT code (127 atoms): 55 s on one H100.", "PBEsol relaxation and search for lower states of the perfect supercell, in the DFT code (126 atoms): 83 s on 8 vCPUs (AMD EPYC).", "PBEsol relaxation and search for lower states, in the DFT code (127 atoms): 126 s on 8 vCPUs (AMD EPYC 9755).", "PBEsol saddle search and search for lower states, in the DFT code (127 atoms): 189 s on 8 vCPUs (AMD EPYC 9755)."]}